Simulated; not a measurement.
{"formula": "RbBiGeS4", "space_group": "P2_1/c", "property": "relaxed structure and ground state", "method": {"name": "r²SCAN", "program": "ABINIT 10.8.3", "in_general": "The crystal is relaxed with density functional theory in ABINIT, a plane-wave PAW code, using r²SCAN, a meta-GGA functional, with spin. DFT starts from a learned potential's guess (PET-MAD or PET-OMat) where that lies near the starting structure, and from the starting structure too where the guess goes far. A few collinear magnetic orders are tried wherever a moment survives, and the relaxation keeps the starting symmetry unless such an order lowers it. All this is at 0 K, for perfectly ordered crystals, without zero-point energy, spin–orbit coupling, a Hubbard U or long-range dispersion forces. ABINIT's PAW files are the JTH set, which was made with PBE.", "caveats": ["Spin–orbit coupling, which is left out, may narrow this gap. In our tests on 266 insulators with bismuth, pooled over methods from PBE and r²SCAN to hybrids and G₀W₀, it took 0.45 eV off the gap in the median, and up to 1.7."]}, "structure": {"cell": {"a": 6.667, "b": 6.919, "c": 18.107, "beta": 108.02}, "sites": [["Rb", "4e", 0.2193, 0.2464, 0.466], ["Bi", "4e", 0.2635, 0.1887, 0.2215], ["Ge", "4e", 0.2919, 0.7295, 0.8409], ["S", "4e", 0.0811, 0.7419, 0.4131], ["S", "4e", 0.0903, 0.6698, 0.7184], ["S", "4e", 0.4869, 0.5148, 0.1344], ["S", "4e", 0.5045, 0.0102, 0.1464]], "relaxed_in": "r²SCAN", "starting_structure": "a measured one from the Crystallography Open Database", "before_relaxation": {"space_group": "P2_1/c", "cell": {"a": 6.586, "b": 6.856, "c": 17.981, "beta": 109.07}, "sites": [["Rb", "4e", 0.2097, 0.2431, 0.4646], ["Bi", "4e", 0.2653, 0.1829, 0.2193], ["Ge", "4e", 0.2988, 0.7263, 0.8437], ["S", "4e", 0.087, 0.7398, 0.4152], ["S", "4e", 0.0954, 0.6712, 0.719], ["S", "4e", 0.4796, 0.521, 0.1309], ["S", "4e", 0.4964, 0.0103, 0.1426]]}}, "values": {"volume_Å3_per_atom": 28.37, "density_g_per_cm3": 4.14, "formation_energy_eV_per_atom": -0.755, "band_gap_eV": 2.25, "least_direct_gap_eV": 2.37, "magnetic_order": "none"}, "measured": ["Measured at 153 K: a = 6.586 Å, b = 6.856 Å, c = 17.981 Å and β = 109.07° (Yao et al., Inorganic Chemistry, 2002; COD 4319064). The relaxed volume is 3.5% larger. In the measured cell, the relaxed fractional coordinates put every atom within 0.08 Å of its measured place."], "notes_on_the_results": {"notes": ["Relaxed RbBiGeS₄: space group P2_1/c, 28 atoms in the primitive cell, 28.37 Å³ per atom, 4.14 g/cm³", "Neighbours: Rb has 8 S at 3.39 to 3.66 Å. Bi has 7 S at 2.70 to 3.35 Å. Ge has 4 S at 2.20 to 2.25 Å [GeS₄ tetrahedron, angles 103 to 117°]. S1 has 1 Ge at 2.21 Å, 1 Bi at 2.81 Å (Ge–S–Bi 90°) and 3 Rb (1 at 3.39, 1 at 3.60 and 1 at 3.66 Å). S2 has 1 Ge at 2.25 Å, 2 Bi at 2.73 and 3.05 Å and 1 Rb at 3.39 Å. S3 and S4 have 1 Ge at 2.20 to 2.22 Å, 2 Bi (1 at 2.70 to 2.89 and 1 at 3.28 to 3.35 Å) and 2 Rb at 3.45 to 3.64 Å. The shortest Bi–Ge distance is 3.53 Å and Rb–Ge 3.98 Å.", "Formation energy: −0.755 eV per atom, from bcc Rb (space group Im-3m), rhombohedral Bi (space group R-3m), Ge (space group Fd-3m) and orthorhombic S₈ (space group Fddd).", "Magnetism: no moments survive from a start with parallel spins.", "Band gap (r²SCAN): 2.25 eV, indirect, from a point near k = (0.26, 0.17, −0.5) to the zone-boundary point k = (0.5, 0, 0). At their nearest, the two edges' k-points lie 0.29 Å⁻¹ apart. The least direct gap is 2.37 eV, at the zone-boundary point k = (0.5, 0, 0). Spin–orbit coupling, which is left out, may narrow this gap. In our tests on 266 insulators with bismuth, pooled over methods from PBE and r²SCAN to hybrids and G₀W₀, it took 0.45 eV off the gap in the median, and up to 1.7. Here k is in the reciprocal axes of the conventional cell."]}, "run_times": {"this_calculation": ["ABINIT, r²SCAN single point, 2 runs (28 atoms): 8.9 min (9 k-points, spin-polarised, light settings) and 13 min (32 k-points) on 16 vCPUs (Intel Xeon).", "The learned potential PET-OMat, finite-difference Hessian to precondition DFT's relaxation (28 atoms): 13 s on 4 vCPUs (AMD EPYC).", "ABINIT, r²SCAN relaxation (28 atoms, 9 k-points, 4 steps): 19 min on 16 vCPUs (Intel Xeon).", "ABINIT, r²SCAN single point with band energies (28 atoms, 12 k-points, bands at 99 k-points): 31 min on 16 vCPUs (Intel Xeon).", "Together these used 19 vCPU-hours."]}}